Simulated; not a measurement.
{"film": "amorphous InGaZnO₄ of low density (5.24 g/cm³)", "defect": "an oxygen vacancy", "method": "Plane-wave PAW DFT in VASP 6.6.1, with the potentials In_d, Ga_d_GW, Zn, O and H, at 450 eV, in a periodic amorphous cell of about 72 metal atoms, made self-consistent at the one k-point (¼, ¼, ¼). Each run begins with a rough one in PBEsol, which in a charged cell gives a BRMIX warning, as it starts from neutral atoms. Every run is a single point at a structure that r²SCAN relaxed in our DFT code, in a cell that a learned potential had quenched. A defect's structure is a minimum from a search about one site. It needn't be the lowest there, nor its charge the stable one. The cell has one defect for about 100 O, and a uniform background cancels any charge. Its O are matched to the perfect film's by the least movement, which also names any vacant site, and a distance from the defect is from the nearest of that site and its H. The O K edge is the absorption of X-rays by one O's 1s electron, in the dipole approximation, as the mean of three polarisations. The cell is made self-consistent, without spin, with a whole 1s electron or half of one taken from that O and from the cell, in the meta-GGA r²SCAN or LAK. With that density held, the empty levels are found at four special k-points. A line's energy is its level, plus the cost in total energy of the whole hole in the same functional, plus one constant for each method, which puts crystalline ZnO's highest peak at 537.6 eV, the median of seven published spectra, which span 1.1 eV. Lines are Gaussians, 1 eV wide at half height, and there are no vibrations or excitations of a second electron. Everything is for 528 to 548 eV. The edge is where the cross-section first reaches 0.25 Mb, the mean energy is weighted by it, and a peak is a maximum that stands out by 3% of the highest. An initial-state shift is the depth of r²SCAN's 1s level with no hole, less the mean in the perfect cell. For that, the levels of the half of the atoms that lie furthest from the defect are aligned with the perfect cell's. The O is the hydroxyl's, or at a vacancy the one within 4 Å whose level the vacancy changes most, up or down. It's compared with the O at the same site of the perfect film. A film's spectrum would be the mean over all its O. The initial-state shifts aren't corrected for the charged defect's periodic images or background. In, Ga and Zn count as bonded to O within 2.65, 2.35 and 2.5 Å, and to H within 2.45, 2.2 and 2.25, and H to O within 1.3.", "film's_making": "The film is modelled by 8 cubic, periodic and stoichiometric cells of 168 atoms, with no surface and no hydrogen of their own. A learned potential cooled each from a melt, at 10 K/ps from 1,900 to 700 K, in a swollen box that it then released, which left it less dense, with wider voids. r²SCAN relaxed the cells to zero pressure, though a cube keeps a shear stress of about 1 GPa, and aged them: it put a vacancy (neutral, and +2) or a proton at each O, or a hydride beside each metal atom, relaxed, undid that and relaxed again, and kept any form that was over 0.04 eV lower with no O–O or metal–metal bond. A wider search can still find lower ones. A sputtered or ALD film isn't made so, and its structure may differ.", "known_errors": "At three sites in r²SCAN with a whole hole, a 3×3×3 mesh in place of the four k-points changed the cross-section by 1% on average, and moved the edge and peaks by at most 0.1 eV, though a faint peak can come or go. No larger cell was tried, and no second code has repeated a spectrum.", "lab_check": "Six measured peaks of crystalline β-Ga₂O₃, In₂O₃ and Mg(OH)₂ were compared with our nearest ones. On the scale that we had fixed beforehand, from the highest peaks of ZnO and MgO, r²SCAN's with a whole hole were 1.0 eV off on average, or 30% of the peaks' spacing, which misses our bar of 15%. That matched different peaks of MgO, so after seeing the spectra we set the scale here on ZnO alone. On it the miss is 0.5 eV (15%) with a whole hole in either functional, which is no fresh test. Half a hole does as well on the oxides, but gives no separate first peak in the hydroxide. The heights weren't checked, and we found no measured spectrum of a film like these or of a defect.", "series": "O K edges: oxygen vacancies in amorphous InGaZnO₄ of low density (5.24 g/cm³)", "cell": {"name": "cell 2, site 117", "atoms_with_no_defect": "In24 Ga24 Zn24 O96", "side_Å": 13.11, "film's_density_g/cm³": 5.24}, "charge": "+2", "metals_about_the_vacant_site_in_the_perfect_film": "In2Zn2", "atoms_within_4_Å_of_the_defect_or_described_below,_by_their_numbers_in_this_cell,_xyz_in_Å": "the vacant site: 0.00 0.00 0.00; In 4: -0.36 -1.37 1.48; Zn 54: -1.02 -0.76 -1.75; Zn 65: 2.03 -0.65 -0.86; O 104: -1.17 -2.00 -0.35; O 156: 1.77 -1.44 0.80; O 74: 1.18 0.01 -2.44; O 72: -1.78 0.95 2.14; O 128: -1.32 0.97 -2.50; O 147: 0.56 -0.47 3.11; Ga 27: 0.36 1.66 -2.93; O 106: -0.93 3.28 0.57; O 116: 1.83 2.85 0.73; O 135: 0.25 -3.45 1.50; Ga 47: 2.30 -1.12 2.81; O 85: -2.06 -1.96 2.56; Ga 40: -2.47 2.59 1.42; O 134: 3.90 0.11 -0.73", "about_this_form": ["The film doesn't go back once this defect is undone, so its changes include a lasting rearrangement."], "O": "atom 74", "is": "the most changed O within 4 Å", "neighbours_(and_how_many_O_each_metal_has)": "Ga at 1.91 Å (4 O), Zn at 1.92 Å (4 O), Ga at 1.94 Å (4 O), Zn at 2.43 Å (4 O)", "from_the_defect_Å": 2.71, "in_the_perfect_film": "Ga at 1.87 Å (4 O), Ga at 1.89 Å (4 O), Zn at 1.96 Å (4 O)", "moved_from_there_Å": 0.24, "initial-state_shift_in_r²SCAN_eV": 0.82, "of_which_the_change_from_the_perfect_film_eV": 0.7, "absorption_in_the_perfect_film": {"cross-section_in_Mb_at_every_0.5_eV_from_528_eV": {"r²SCAN, whole hole": "0.00 0.00 0.00 0.00 0.00 0.00 0.01 0.03 0.09 0.23 0.54 0.95 1.16 1.19 1.06 0.81 0.68 0.64 0.57 0.58 0.62 0.61 0.62 0.70 0.65 0.54 0.51 0.59 0.68 0.67 0.56 0.49 0.44 0.41 0.41 0.40 0.39 0.39 0.39 0.39 0.38", "r²SCAN, half a hole": "0.00 0.00 0.00 0.00 0.00 0.01 0.02 0.05 0.11 0.22 0.42 0.74 1.02 1.14 1.14 1.00 0.90 0.78 0.71 0.71 0.66 0.64 0.77 0.84 0.72 0.60 0.60 0.75 0.87 0.82 0.71 0.62 0.55 0.55 0.53 0.49 0.47 0.47 0.45 0.43 0.45", "LAK, whole hole": "0.00 0.00 0.00 0.00 0.00 0.00 0.01 0.04 0.12 0.30 0.66 1.01 1.09 1.08 0.95 0.73 0.66 0.61 0.55 0.56 0.57 0.56 0.59 0.65 0.60 0.52 0.51 0.59 0.67 0.64 0.53 0.46 0.43 0.41 0.41 0.40 0.39 0.40 0.39 0.39 0.38"}, "peaks_in_eV_(and_Mb)": {"r²SCAN, whole hole": "534.4 (1.19), 539.6 (0.70), 542.2 (0.69)", "r²SCAN, half a hole": "534.7 (1.16), 539.4 (0.85), 542.1 (0.87)", "LAK, whole hole": "534.0 (1.09), 539.6 (0.66), 542.1 (0.67)"}, "edge_eV": {"r²SCAN, whole hole": 532.55, "r²SCAN, half a hole": 532.6, "LAK, whole hole": 532.39}, "mean_energy_eV": {"r²SCAN, whole hole": 539.05, "r²SCAN, half a hole": 539.4, "LAK, whole hole": 539.02}}, "absorption_with_the_defect": {"cross-section_in_Mb_at_every_0.5_eV_from_528_eV": {"r²SCAN, whole hole": "0.00 0.00 0.00 0.00 0.00 0.00 0.01 0.04 0.12 0.24 0.51 0.97 1.38 1.50 1.36 0.99 0.65 0.51 0.50 0.47 0.49 0.58 0.59 0.51 0.45 0.41 0.42 0.47 0.54 0.58 0.54 0.46 0.44 0.48 0.51 0.48 0.45 0.43 0.43 0.46 0.47", "r²SCAN, half a hole": "0.00 0.00 0.00 0.00 0.00 0.00 0.03 0.07 0.15 0.25 0.41 0.65 1.07 1.50 1.66 1.38 0.94 0.74 0.66 0.62 0.67 0.69 0.64 0.59 0.53 0.48 0.49 0.54 0.64 0.69 0.63 0.57 0.57 0.61 0.60 0.54 0.50 0.49 0.51 0.55 0.54", "LAK, whole hole": "0.00 0.00 0.00 0.00 0.00 0.00 0.02 0.07 0.15 0.33 0.66 1.09 1.37 1.37 1.19 0.85 0.59 0.50 0.49 0.44 0.47 0.56 0.56 0.48 0.40 0.38 0.42 0.49 0.54 0.56 0.51 0.44 0.43 0.47 0.50 0.47 0.43 0.42 0.43 0.46 0.46"}, "peaks_in_eV_(and_Mb)": {"r²SCAN, whole hole": "534.4 (1.50), 538.7 (0.60), 542.5 (0.58), 545.0 (0.51)", "r²SCAN, half a hole": "534.9 (1.66), 538.3 (0.69), 542.4 (0.69), 544.7 (0.61)", "LAK, whole hole": "534.2 (1.40), 538.7 (0.57), 542.4 (0.56), 545.0 (0.50)"}, "edge_eV": {"r²SCAN, whole hole": 532.52, "r²SCAN, half a hole": 532.5, "LAK, whole hole": 532.32}, "mean_energy_eV": {"r²SCAN, whole hole": 538.94, "r²SCAN, half a hole": 539.19, "LAK, whole hole": 538.87}}, "change_from_the_perfect_film_eV": {"edge": {"r²SCAN, whole hole": -0.03, "r²SCAN, half a hole": -0.1, "LAK, whole hole": -0.07}, "mean energy": {"r²SCAN, whole hole": -0.11, "r²SCAN, half a hole": -0.2, "LAK, whole hole": -0.15}}, "run_times": ["r²SCAN ground state, with core levels and field gradients, in VASP, 2 runs (167 to 168 atoms): 783 to 1,088 s each on 16 vCPUs (AMD EPYC).", "r²SCAN single point with a core hole, and its absorption at that density, in VASP, 2 runs (167 to 168 atoms): 1,478 to 2,168 s each on 16 vCPUs (Intel Xeon).", "r²SCAN single point with half a core hole, and its absorption at that density, in VASP, 2 runs (167 to 168 atoms): 1,953 to 2,629 s each on 16 vCPUs (AMD EPYC).", "LAK single point with a core hole, and its absorption at that density, in VASP, 2 runs (167 to 168 atoms): 2,604 to 2,875 s each on 16 vCPUs (AMD EPYC).", "LAK ground state, with core levels and field gradients, in VASP, 2 runs (167 to 168 atoms): 921 to 986 s each on 16 vCPUs (AMD EPYC, Intel Xeon)."]}